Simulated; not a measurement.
{"formula": "Sc3O2Se2", "space_group": "C2/m", "property": "electric field gradients and quadrupole couplings", "method": {"name": "r²SCAN", "program": "dft", "known_error": "In our tests on 74 crystals, 83 quadrupole couplings of various elements lay typically 10% from the measured ones, and within 25% four times in five, though small ones can be far off."}, "notes": ["The gradients are for atoms at rest. Vzz is the tensor's principal value of largest size. A coupling is the size of eQVzz/h, for the isotope's tabulated quadrupole moment Q (Stone, IAEA, INDC(NDS)-0833, 2021). A site's number counts its element's sites in the structure's order."], "caution": "Some of these results are doubtful; see the notes after them.", "values": {"sites": {"Sc1": {"Vzz_1e21_V_per_m2": -2.98, "asymmetry": 0.04, "Vzz_axis": "towards a neighbouring O", "isotope": "45Sc", "quadrupole_coupling_size_MHz": 15.8, "highest_NQR_line_MHz": 3.39}, "Sc2": {"Vzz_1e21_V_per_m2": 3.38, "asymmetry": 0.01, "Vzz_axis": "at 89° to its shortest bond (to O)", "isotope": "45Sc", "quadrupole_coupling_size_MHz": 18.0, "highest_NQR_line_MHz": 3.85}, "O": {"Vzz_1e21_V_per_m2": -0.75, "asymmetry": 0.56, "isotope": "17O", "quadrupole_coupling_size_MHz": 0.464, "highest_NQR_line_MHz": 0.132}, "Se": {"Vzz_1e21_V_per_m2": 3.36, "asymmetry": 0.22}}}, "structure": {"cell": {"a": 12.244, "b": 3.585, "c": 6.037, "beta": 115.36}, "sites": [["Sc", "2a", 0, 0, 0], ["Sc", "4i", 0.2424, 0, 0.709], ["O", "4i", 0.1716, 0, 0.3258], ["Se", "4i", 0.4027, 0, 0.1961]], "relaxed_in": "r²SCAN", "starting_structure": "a calculated one from the Alexandria database"}, "ground_state": {"method": "r²SCAN", "program": "dft", "energy_above_hull_meV_per_atom": 78, "magnetic_order": "none"}, "notes_on_the_results": {"notes": ["At O and Se, a coarser mesh of k-points may change the gradient by up to a quarter, or by 0.04 × 10²¹ V/m² where it is small."]}, "run_times": {"this_property": ["r²SCAN single point with electric field gradients, 2 runs (7 atoms): 16 s (1,620 k-points) and 27 s (3,645 k-points) on 16 vCPUs (AMD EPYC)."]}}